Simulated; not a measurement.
{"formula": "TiMnAl2", "space_group": "P4/mmm", "property": "phonon-limited electrical resistivity", "method": {"name": "Harmonic phonons and their coupling to each spin's electrons by linear response in PBEsol, without spin–orbit coupling, and then the Boltzmann equation with the spins held in the ground state's order, whose result our own script scales to the converged plasma energies", "program": "dft", "known_error": "It leaves out magnons and disorder of the spins, and in our tests it gave 0.24 to 0.79 times the measured resistivities of seven magnets that are ordered at 300 K, and Fe's current a polarisation of 21%, against 77% measured in a film (arXiv:2412.20531)."}, "notes": ["The mesh of phonons stands for a supercell 11 Å wide.", "The resistivity that is given without an axis is the inverse of the conductivity's mean over directions, any mean free path is a mean too, and each plasma energy a root mean square.", "Magnons and disorder of the spins are left out. They add to the resistivity and mix the two spins' currents, the more so the nearer the ordering temperature is, which isn't calculated here.", "A magnet's phonons are interpolated plainly, with no correction from the mesh for the Fermi surface, which can put λ a fifth or more off.", "These numbers are for spins that are held in order, which can itself make directions differ. If the real crystal orders only below 300 K, or not at all, then at 300 K its current isn't polarised, and any disordered moments may scatter more than the phonons do.", "It's in PBEsol since we don't run r²SCAN's linear response on magnets.", "The remaining notes are on the crystal's structure and ground state.", "r²SCAN can give a metal moments that are too large, or that the real one lacks, and can choose the wrong order."], "caution": "Some of these results are doubtful; see the notes after them.", "values": {"resistivity_300K_microohm_cm": 20, "resistivity_by_axis_300K_microohm_cm": {"a": 20, "c": 22}, "current_weighted_mean_free_path_300K_nm": 6.8, "currents_spin_polarisation_towards_the_majority_percent": 11, "largest_size_of_that_polarisation_along_any_direction_percent": 25, "carriers_by_spin": {"majority": {"plasma_energy_eV": 3.0, "states_at_fermi_level_per_eV_per_atom": 0.31, "electron_phonon_coupling_lambda": 0.31, "transport_electron_phonon_coupling": 0.32}, "minority": {"plasma_energy_eV": 2.9, "states_at_fermi_level_per_eV_per_atom": 0.37, "electron_phonon_coupling_lambda": 0.35, "transport_electron_phonon_coupling": 0.37}}}, "structure": {"cell": {"a": 2.801, "c": 7.616}, "sites": [["Ti", "1a", 0, 0, 0], ["Mn", "1b", 0, 0, 0.5], ["Al", "2h", 0.5, 0.5, 0.2665]], "relaxed_in": "r²SCAN", "starting_structure": "a calculated one from the Alexandria database"}, "ground_state": {"method": "r²SCAN", "program": "dft", "energy_above_hull_meV_per_atom": 25, "magnetic_order": "ferromagnetic", "kind_of_order_is_decided_in_this_method": false}, "notes_on_the_results": {"notes": ["The values aren't for the structure given, but for the one to which it relaxes again in PBEsol, where its volume is 4.8% smaller. The moments within its atoms' spheres are 28% below the ground state's, and its net moment is 2.42 μB per formula unit, against the ground state's 3.07.", "The current is shared between the spins by Ziman's formula, as if only phonons scattered, and no collision flipped a spin. Its polarisation is then +11% in the mean over directions, and runs from +5% to +25% with the direction.", "Any mean free path isn't scaled to the converged plasma energies, and its convergence wasn't checked. With an eighth of the points on the mesh for the Fermi surface, the resistivity differs by up to 5%. For any spin that carries much of the current, the full mesh's density of states is within 3% of the converged one. The phonons' own mesh wasn't refined. At q = (0, 0, 0.5), q = (0.5, 0, 0), q = (0.5, 0, 0.5) and q = (0.5, 0.5, 0) in the reciprocal axes of the cell that is given, where a distortion would double the primitive cell, the phonons are merely interpolated, so an instability there could be missed.", "The remaining notes are on the crystal's structure and ground state.", "The magnetic order is undecided, since the lowest states are too close to rank with confidence."]}, "run_times": {"this_property": ["PBEsol single point (4 atoms, 144 k-points, spin-polarised): 6 s on 4 vCPUs (Intel Xeon).", "PBEsol relaxation (4 atoms, 600 k-points, spin-polarised, 6 steps): 10 s on 4 vCPUs (Intel Xeon).", "PBEsol relaxation (4 atoms, 3,888 k-points, spin-polarised, 4 steps): 16 s on 16 vCPUs (Intel Xeon).", "PBEsol DFPT electron–phonon coupling with its ground state and Boltzmann resistivity (4 atoms, 486 k-points, 18-point q-mesh, 9,216-point fine k- and q-mesh, spin-polarised): 8.9 min on 16 vCPUs (Intel Xeon).", "Together these used 2.5 vCPU-hours."]}}